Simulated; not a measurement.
{"formula": "K3InNp2O9", "space_group": "P-3m1", "property": "magnetic ground state among collinear orders", "method": {"name": "r²SCAN", "program": "dft", "known_error": "On compounds of Ce, Yb and the actinides in our tests, it told rightly whether a magnet has a net moment or is an antiferromagnet in 29 of 41, and gave moments to 30 of 43 that have no magnetic order."}, "notes": ["The moments are spins alone, and a site's is that within a sphere whose radius is about 0.4 of its atom's shortest bond.", "A label such as O2 counts that element's sites, in the structure's order.", "The values with spin–orbit coupling rest on a further run, with no atom moved and the spins started along c. All the others leave it out. A small change in an actinide's spin doesn't show that the coupling matters little.", "A partly filled 5f shell has several states in r²SCAN, and a calculation can end in one that is up to 0.1 eV per atom above the lowest, with another gap and another ranking of the magnetic orders.", "The moments on neptunium are the spins alone, without the orbital moment, which opposes the spin and is usually as large or larger. The real moments on neptunium, and their order, may be quite different, or they may vanish.", "r²SCAN puts the filled 5f levels of neptunium too high and the empty ones too low, so the real gap may be much wider than r²SCAN's, as it was by 1.5 to 2 eV in our tests of three dioxides.", "With spin–orbit coupling a gap in r²SCAN is usually too narrow, so it needn't be nearer the real one than the gap without."], "caution": "Some of these results are doubtful; see the notes after them.", "values": {"magnetic_order": "antiferromagnetic", "kind_of_order_is_decided_in_this_method": true, "net_moment_μB_per_formula_unit": 0.0, "site_moments_μB": {"Np": [1.02, -1.02], "O2": [0.04, -0.04]}, "with_spin_orbit": {"sizes_of_spin_moments_μB": {"Np": 0.95}}, "without_it_on_the_same_k_points": {"sizes_of_spin_moments_μB": {"Np": 1.02}}, "list_of_orders": [{"order": "the ground state's order (spins opposed in all of the Np–Np pairs at 4.25 Å and all at 5.88 Å)", "energy_meV_per_magnetic_atom": -17.9}, {"order": "spins opposed in all of the Np–Np pairs at 4.25 Å and none at 5.88 Å", "energy_meV_per_magnetic_atom": -16.6}, {"order": "spins opposed in 2/3 of the Np–Np pairs at 4.25 Å and 2/3 at 5.88 Å", "energy_meV_per_magnetic_atom": -13.0}, {"order": "spins opposed in 2/3 of the Np–Np pairs at 4.25 Å and 1/3 at 5.88 Å", "energy_meV_per_magnetic_atom": -12.5}, {"order": "parallel spins", "energy_meV_per_magnetic_atom": 0}]}, "structure": {"cell": {"a": 5.934, "c": 7.288}, "sites": [["K", "1a", 0, 0, 0], ["K", "2d", "1/3", "2/3", 0.3402], ["In", "1b", 0, 0, 0.5], ["Np", "2d", "1/3", "2/3", 0.8279], ["O", "3e", 0.5, 0, 0], ["O", "6i", 0.1717, 0.8283, 0.6728]], "relaxed_in": "r²SCAN", "starting_structure": "a calculated one from the Alexandria database"}, "ground_state": {"method": "r²SCAN", "program": "dft", "energy_above_hull_meV_per_atom": 17}, "notes_on_the_results": {"notes": ["By their coarse meshes of k-points, the list's energies can be several meV off.", "Spins are opposed in all of the Np–Np pairs at 4.25 Å and in all at 5.88 Å. The spins form alternating (001) layers, 2.5 to 4.8 Å apart. The pairs that O bridges at over 140° are Np–O–Np at 4.25 Å (180°), all opposed.", "This is the lowest state found from nine collinear starts. The list's distances and energies, per Np, are from rougher runs with fewer k-points, on the structure relaxed from parallel spins. With the full k-points, and relaxed only where that promised a gain, this state lies 17.9 meV per Np below parallel spins. Relaxing this order promised next to no gain, so its structure is the one to which the parallel start relaxed. The list leaves out further states, from −7.4 up."]}}